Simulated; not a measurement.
{"formula": "V2Fe3Zn2", "space_group": "Cmmm", "property": "magnetic ground state among collinear orders", "method": {"name": "r²SCAN", "program": "dft", "known_error": "On metals of V to Ni other than oxides and halides in our tests, it told rightly whether a magnet has a net moment or is an antiferromagnet in 82 of 96, made strong magnets' net moments 14% too large on average, and gave moments to 13 of 22 that have no magnetic order. Its competing phases and elements may have used any of our builds. Put on one zero, their energies agreed within 0.13 meV per atom in nine of ten, but about one magnetic run in fifty ended in another state."}, "notes": ["The moments are spins alone, and a site's is that within a sphere whose radius is about 0.4 of its atom's shortest bond.", "A label such as Fe1 counts that element's sites, in the structure's order.", "r²SCAN puts the magnetic metals Cr, Fe and Co too low in energy beside many of their compounds, so one that has been made can seem unstable, most of all where that element is among its competing phases.", "Plain r²SCAN's moments in the antiferromagnetic metals that we tested were about right where the measured ones are large, but 1 to 2 μB too high where those are about 2 μB or less. Plain r²SCAN also gives moments, small or large, to many metals that have no magnetic order."], "caution": "Some of these results are doubtful; see the notes after them.", "values": {"magnetic_order": "antiferromagnetic", "kind_of_order_is_decided_in_this_method": true, "net_moment_μB_per_formula_unit": 0.0, "site_moments_μB": {"V": [1.33, -1.33], "Fe1": [2.46, -2.46], "Fe2": [2.35, -2.35], "Zn": [0.04, -0.04]}, "list_of_orders": [{"order": "the ground state's order (spins opposed in all of the Fe2–V pairs at 2.48 Å, all of the Fe1–V pairs at 2.55 Å, none of the Fe1–Fe1 pairs at 2.93 Å and all of the Fe2–Fe2 pairs at 5.31 Å)", "energy_meV_per_magnetic_atom": -11.6}, {"order": "Fe opposed to V (spins opposed in all of the Fe2–V pairs at 2.48 Å, all of the Fe1–V pairs at 2.55 Å, none of the Fe1–Fe1 pairs at 2.93 Å and none of the Fe2–Fe2 pairs at 5.31 Å)", "energy_meV_per_magnetic_atom": 0}, {"order": "spins opposed in all of the Fe2–V pairs at 2.48 Å, half of the Fe1–V pairs at 2.55 Å, none of the Fe1–Fe1 pairs at 2.93 Å and all of the Fe2–Fe2 pairs at 5.31 Å (0.4 to 1.3 μB on V)", "energy_meV_per_magnetic_atom": 38}]}, "structure": {"cell": {"a": 2.961, "b": 21.174, "c": 2.953}, "sites": [["V", "4i", 0, 0.0694, 0], ["Fe", "2c", 0.5, 0, 0.5], ["Fe", "4j", 0, 0.3679, 0.5], ["Zn", "4i", 0, 0.2013, 0]], "relaxed_in": "r²SCAN", "starting_structure": "a calculated one from the Alexandria database"}, "ground_state": {"method": "r²SCAN", "program": "dft", "energy_above_hull_meV_per_atom": 149}, "notes_on_the_results": {"notes": ["By their coarse meshes of k-points, the list's energies can be several meV off.", "Spins are opposed in all of the Fe2–V pairs at 2.48 Å and in all of the Fe1–V pairs at 2.56 Å. The spins form alternating (100) layers, 1.5 Å apart.", "This is the lowest state found from 35 collinear starts. The list's distances and energies, per V or Fe atom, are from rougher runs with fewer k-points, on the structure relaxed from parallel spins. With the two compared states relaxed and with the full k-points, this state lies 15.7 meV per V or Fe atom below the state that parallel spins led to. Some spins of a parallel start turned over by themselves, so there is no relaxed parallel state to compare with. The list leaves out further states, from +64 up."]}}